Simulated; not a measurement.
{"formula": "Cd2Si2AsP3", "space_group": "C2", "property": "point defect", "of": {"defect": "Si vacancy"}, "method": {"name": "r²SCAN supercell at one k-point, searched from several starting structures in PBEsol, corrected for its size, and set against HSE06's band edges", "program": "VASP 6.6.1, with our DFT code for the band edges and the permittivity, and pydefect 0.10.1 for the correction", "known_error": "This sort of defect wasn't checked systematically, but donors' levels deeper than 0.1 eV were 0.4 eV from measured ones on average, and anion vacancies' 0.6 eV; formation energies were 0.5 eV off for Schottky and Frenkel pairs, nearly all in halides, and a like calculation of neutral oxygen vacancies was 0.8 eV off."}, "notes": ["Charges from +4 to −4 were calculated, in a supercell of 48 atoms whose images lie 10.5 Å apart. There, at one mean-value k-point, away from Γ, VASP relaxed 61 defect structures with PBEsol, and then, with r²SCAN, the best at each charge that the defect held. A relaxation stops, often at its first step in the second functional, once it is predicted to gain under 4 meV more in the first or 8 meV in the second, and that gain is counted. One that runs out of steps may have up to 50 meV left. The size correction (after Kumagai and Oba) uses a static permittivity of 12.1 to 12.8 by axis.", "The remaining notes are on the crystal's structure and ground state.", "The gap in r²SCAN is typically 20 to 30% too narrow, by our tests."], "caution": "Some of these results are doubtful; see the notes after them.", "values": {"host_band_gap_eV": 1.91, "stable_charges": [2, 1, 0, -2, -3, -4], "further_charges_may_be_stable": true, "transition_levels": [{"charges": "+2/+1", "above_valence_band_eV": 0.51, "below_conduction_band_eV": 1.4}, {"charges": "+1/0", "above_valence_band_eV": 0.65, "below_conduction_band_eV": 1.26}, {"charges": "0/-2", "above_valence_band_eV": 1.5, "below_conduction_band_eV": 0.41}, {"charges": "-2/-3", "above_valence_band_eV": 1.63, "below_conduction_band_eV": 0.28}, {"charges": "-3/-4", "above_valence_band_eV": 1.65, "below_conduction_band_eV": 0.26}], "formation_energy_with_fermi_level_at_valence_band_top_eV": {"+3": 1.54, "+2": 1.14, "+1": 1.65, "0": 2.3, "-1": 3.89, "-2": 5.29, "-3": 6.93, "-4": 8.58}, "formation_energy_with_fermi_level_in_mid_gap_eV": 2.3, "growth_for_these_energies": {"favours_the_defect": "most", "chemical_potentials_from_elements_at_0_K_eV": {"Si": -0.37}, "in_equilibrium_with": ["solid CdSiAs₂ from the Materials Project", "solid CdAs₂ from the Materials Project"]}, "opposite_growth": {"chemical_potentials_from_elements_at_0_K_eV": {"Si": 0.0}, "in_equilibrium_with": ["elemental Si"], "adds_to_formation_energy_eV": 0.37}, "unpaired_electrons": {"+2": 0, "+1": 1, "0": 0, "-2": 0, "-3": 1, "-4": 0}, "capture_of_a_carrier": {"charge_before": 1, "captures": "electron", "zero_phonon_line_eV": 1.26, "relaxation_energy_eV": 0.51, "mean_phonon_energy_meV": 26, "huang_rhys_factor": 19.5, "classical_barrier_to_nonradiative_capture_eV": 0.28, "emission_peak_if_radiative_eV": 0.75, "emission_width_at_300_K_eV": 0.4}}, "structure": {"cell": {"a": 12.007, "b": 5.73, "c": 5.77, "beta": 118.15}, "sites": [["Cd", "4c", 0.1289, 0, 0.8713], ["Si", "4c", 0.1271, 0.4871, 0.3822], ["As", "2a", 0, 0.7016, 0], ["P", "2b", 0, 0.2861, 0.5], ["P", "4c", 0.2497, 0.2394, 0.2969]], "relaxed_in": "r²SCAN", "starting_structure": "a calculated one from the Open Quantum Materials Database"}, "ground_state": {"method": "r²SCAN", "program": "our DFT code", "energy_above_hull_meV_per_atom": 3, "magnetic_order": "none"}, "notes_on_the_results": {"notes": ["Aligned by the mean electrostatic potential, HSE06's valence-band top lies 0.27 eV below r²SCAN's, and its conduction-band bottom 0.10 eV above r²SCAN's, whose gap is 1.53 eV with the supercell's settings. Unless it is said below, a deep level stays put while those edges move, so its depth changes by that edge's shift.", "The level (0/−2) takes more than one electron at once, but there the charge −1 lies 0.09 eV higher, so near that a negative U isn't shown.", "At a charge of −4, its 3 nearest P (at first 2.26 Å away) move about 0.15 Å inwards, and its nearest As (at first 2.35 Å away) moves about 0.3 Å inwards. At a charge of −3, with one unpaired electron and 59% of the atoms' spin on one P and one As, its 3 nearest P (at first 2.26 Å away) move about 0.1 Å inwards, and its nearest As (at first 2.35 Å away) moves about 0.35 Å inwards. At a charge of −2, one As atom nearby moves 1.7 Å towards the site, and then has 2 P at 2.37 Å and 1 Cd at 2.73 Å. At a charge of 0, one As atom nearby moves 2.1 Å, into the empty site, and then has 3 P at 2.36 Å. At a charge of +1, with one unpaired electron and 48% of the atoms' spin on one Si, one As atom nearby moves 2.1 Å, into the empty site, and then has 3 P at 2.36 Å.", "These energies put the crystal 3 meV per atom above its competing phases of other formulas, which is within the functional's error, so it is taken as level with them, which narrows the chemical potentials' range or fixes them.", "At a charge of +1 the defect can capture an electron from the conduction-band bottom, which frees 1.26 eV. The atoms then move, by 4.1 amu^½ Å in mass-weighted distance, and give 0.51 eV to phonons, so the emission peaks at 0.75 eV. Of that relaxation, 0.03 eV is the correction for the cell's size, mostly for the ions' polarisation beyond it. The motion and its forces are only those within the cell. By the forces that set off that motion, the phonons' mean energy is 26 meV, and so the Huang–Rhys factor is 20. That makes the band 0.27 eV wide at half its height in the cold, and 0.40 eV at 300 K. The two states' parabolas cross 0.28 eV up, which is the classical barrier to capture without light. Any error in HSE06's gap passes into these energies. Stiff modes rule the phonons' mean energy, so the Huang–Rhys factor is a lower bound. In our tests in GaN, this method's emission peaks were 0.15 to 0.9 eV too low.", "At a charge of −2 or above, the vacancy's holes can bond the anions around it in many ways. So further starting structures brought those anions together, or moved one towards the empty site. The most promising new structures, if any, were also relaxed in r²SCAN, and count where it finds them clearly lower. A still lower one isn't ruled out. That near the conduction-band bottom, and at so high a charge, (−2/−3) and (−3/−4) may not lie in the gap at all, given the error of the correction for the cell's size.", "With the Fermi level at the valence-band top, the formation energy is 2.19 eV at a charge of +4. By these runs that charge is never stable, and in a larger cell the defect may not keep it.", "The size correction reaches 3.0 eV, so the energy at a charge of −3 and −4 is less sure. The charges +1 and −3 are stable by 0.07 eV at most, which is within this method's error, so they may not all be stable. Its structure at a charge of +2 isn't described here, and may differ by bonds that are broken or made. At a charge of 0 and +1 it has in effect become As on Si's site beside a vacancy of As. No barrier to that change was calculated, so a plain vacancy may persist, with other levels. Only the nearest neighbours are listed, so longer bonds may be left out."]}, "run_times": {"this_property": ["Our DFT code, r²SCAN single point (8 atoms, 60 k-points): 8 s on 4 vCPUs (AMD EPYC).", "Our DFT code, HSE06 single point with band energies (8 atoms, 60 k-points, bands at 5 k-points): 96 s on 16 vCPUs (AMD EPYC).", "Our DFT code, r²SCAN single point with band energies (8 atoms, 5×5×5 k-mesh, bands at 4 k-points): 11 s on 4 vCPUs (AMD EPYC).", "Our DFT code, r²SCAN DFPT Γ-point phonons, permittivity and Born charges with their ground state (8 atoms, 96 k-points, further k-points of its own for the field's response): 45 s on 16 vCPUs (AMD EPYC).", "pydefect, finite-size charge corrections, 60 runs: 1 to 4 s each on 4 vCPUs, summing to 2.4 min.", "Its runs, timed or not, include those on the perfect crystal, and any on an element, but not those behind its hull of competing phases."]}}